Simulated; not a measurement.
{"formula": "La5Si3", "space_group": "I4/mcm", "property": "relaxed structure and ground state", "method": {"name": "optB86b-vdW", "program": "VASP 6.6.1", "in_general": "The crystal is relaxed with density functional theory in VASP, a plane-wave PAW code, using optB86b-vdW, a nonlocal van der Waals functional, with spin. DFT starts from a learned potential's guess (PET-MAD or PET-OMat) where that lies near the starting structure, and from the starting structure too where the guess goes far. A few collinear magnetic orders are tried wherever a moment survives, and the relaxation keeps the starting symmetry unless such an order lowers it. All this is at 0 K, for perfectly ordered crystals, without zero-point energy, spin–orbit coupling or a Hubbard U. VASP gives the energies, forces and stresses, and our own optimiser moves the atoms and the cell, with the stress corrected for the finite cutoff."}, "structure": {"cell": {"a": 7.974, "c": 13.692}, "sites": [["La", "4c", 0, 0, 0], ["La", "16l", 0.1785, 0.6785, 0.1486], ["Si", "4a", 0, 0, 0.25], ["Si", "8h", 0.3862, 0.8862, 0]], "relaxed_in": "optB86b-vdW", "starting_structure": "a measured one from the Crystallography Open Database", "before_relaxation": {"space_group": "I4/mcm", "cell": {"a": 7.976, "c": 14.107}, "sites": [["La", "4c", 0, 0, 0], ["La", "16l", 0.1769, 0.6769, 0.1466], ["Si", "4a", 0, 0, 0.25], ["Si", "8h", 0.3865, 0.8865, 0]]}}, "values": {"volume_Å3_per_atom": 27.2, "density_g_per_cm3": 5.94, "formation_energy_eV_per_atom": -0.628, "band_gap_eV": 0.0, "magnetic_order": "none"}, "measured": ["Measured at an unlisted temperature: a = 7.976 Å and c = 14.107 Å (Gout et al., Journal of Alloys and Compounds 338, 153, 2002; COD 1531377). The relaxed volume is 3.0% smaller. In the measured cell, the relaxed fractional coordinates put every atom within 0.04 Å of its measured place."], "notes_on_the_results": {"notes": ["Relaxed La₅Si₃: space group I4/mcm, 16 atoms in the primitive cell, 27.20 Å³ per atom, 5.94 g/cm³", "Neighbours: La1 has 6 Si (4 at 3.21 and 2 at 3.42 Å) and 8 La at 3.57 Å. La2 has 5 Si (1 at 3.10, 2 at 3.14 and 2 at 3.24 Å) and 11 La at 3.21 to 4.15 Å. Si1 has 10 La (8 at 3.24 and 2 at 3.42 Å). Si2 has 1 Si at 2.57 Å and 8 La (2 at 3.10, 4 at 3.14 and 2 at 3.21 Å).", "Formation energy: −0.628 eV per atom, from double hcp La (space group P6_3/mmc) and Si (space group Fd-3m).", "Magnetism: no moments. No lower state came from starting with parallel or opposed spins.", "Band gap (optB86b-vdW): none, so it is a metal. The density of states at the Fermi level, averaged over about 0.1 eV, is 1.00 per eV per atom."]}, "run_times": {"this_calculation": ["VASP, optB86b-vdW single point, 10 runs: from 59 s (16 atoms, 75 k-points, light settings) to 9.1 min (32 atoms, 32 k-points, spin-polarised, light settings) on 32 vCPUs, summing to 27 min.", "The learned potential PET-OMat, finite-difference Hessian to precondition DFT's relaxation (16 atoms): 7 s on 4 vCPUs (Intel Xeon).", "VASP, optB86b-vdW relaxation (16 atoms, 75 k-points, 4 steps): 6.2 min on 32 vCPUs (Intel Xeon).", "VASP, optB86b-vdW single point with band energies (16 atoms, 5×5×5 k-mesh, bands at 49 k-points): 5.0 min on 32 vCPUs (Intel Xeon).", "Together these used 20 vCPU-hours."]}}